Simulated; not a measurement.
{"formula": "TaPNCl7", "space_group": "P2_1/c", "property": "pair of antisites", "of": {"defect": "Cl and N on each other's sites", "charge": 0}, "method": {"name": "r²SCAN+rVV10 supercell, relaxed in a fixed cell", "program": "dft", "known_error": "It wasn't checked against measurement; in our tests larger cells changed it by up to 0.52 eV, and may change it by more where the two atoms aren't neighbours or leave their sites."}, "notes": ["Two nearby atoms of unlike elements, from among Cl and N, were exchanged in a supercell of 80 atoms that repeats every 12.7 Å, and all atoms were relaxed in the fixed cell.", "Only the neutral defect was calculated, though in a crystal with a gap a charged one may cost less.", "An element's sites are numbered in the order in which the structure lists them.", "The values leave out spin–orbit coupling.", "The remaining notes are on the crystal's structure and ground state.", "In a crystal of molecules, the gap in r²SCAN+rVV10 was typically 35 to 45% narrower than by G₀W₀ in our tests."], "values": {"energy_to_exchange_two_nearby_atoms_eV": 3.17}, "structure": {"cell": {"a": 6.381, "b": 11.02, "c": 14.763, "beta": 103.84}, "sites": [["Ta", "4e", 0.0136, 0.0853, 0.1217], ["P", "4e", 0.374, 0.0727, 0.3231], ["N", "4e", 0.2262, 0.1161, 0.2297], ["Cl", "4e", 0.0705, 0.1071, 0.83], ["Cl", "4e", 0.0771, 0.2568, 0.0386], ["Cl", "4e", 0.2095, 0.0003, 0.4085], ["Cl", "4e", 0.2593, 0.5207, 0.5405], ["Cl", "4e", 0.2849, 0.6742, 0.3439], ["Cl", "4e", 0.4186, 0.0544, 0.6928], ["Cl", "4e", 0.4503, 0.705, 0.1066]], "relaxed_in": "r²SCAN+rVV10", "starting_structure": "a calculated one from the Materials Project"}, "ground_state": {"method": "r²SCAN+rVV10", "program": "dft", "energy_above_hull_meV_per_atom": 43, "magnetic_order": "none"}, "notes_on_the_results": {"notes": ["The cheapest pair that stays exchanged is Cl3–N (2.96 Å), whose exchange takes 3.17 eV.", "The mean distance to the atoms that were nearest to each site goes from 1.99 to 1.49 Å with N on Cl3's site (1 P) and from 1.55 to 3.04 Å with Cl on N's site (1 P). The distances that shorten by 0.4 Å or more, to under 3.6 Å, are 1 N–P from 1.99 to 1.49 Å, 1 Cl–P from 4.29 to 3.45 Å and 1 Cl–Cl from 3.91 to 3.38 Å. In all, 1 P and 2 Cl move by 0.6 to 1.2 Å.", "The crystal's gap in r²SCAN+rVV10 is 3.53 eV, and the swap leaves 2.0 electrons in it, about 0.8 eV above the valence band, and 6.0 empty states in it, about 3.0 eV above the valence band. Further empty levels lie down to about 0.1 eV under the conduction band.", "A learned potential (PET-OMat) gave DFT its first guesses, and found no other low minimum by pushing the atoms around this pair, leaving aside any in which it goes back. Also relaxed: Cl6–N (2.96 Å), 0.08 eV higher; Cl4–N (3.23 Å) from its first guess, 0.14 eV higher; Cl7–N (2.94 Å), 0.16 eV higher; Cl4–N (3.23 Å) from a pushed guess, 0.17 eV higher; Cl1–N (3.63 Å), 1.79 eV higher. Cl1–N (3.10 Å) doesn't count, since on relaxing one of the two atoms goes back to its own site. But the exchange of Cl1–N (3.10 Å) then leaves another defect, with an atom of Cl 2.1 Å from the nearest Cl site. That takes only about 2.7 eV, on the relaxation's k-points and with no further check, so the crystal may disorder more easily than its swap suggests. Further pairs were relaxed only with that potential, which puts Cl2–N (3.16 Å), Cl5–N (3.25 Å) and Cl5–N (3.60 Å) higher, though it can misrank them. The relaxation kept any symmetry that the pair has, which may be all that stops its atoms from going back."]}, "run_times": {"this_property": ["The learned potential PET-OMat, relaxations of a supercell with an antisite pair, 2 runs (80 atoms): 1.9 min (1 defect position) and 2.8 min (8 defect positions) on 16 vCPUs (AMD EPYC).", "r²SCAN+rVV10 relaxation in a fixed cell, 11 runs (80 atoms, 3 k-points): from 23 s (7 steps) to 3.4 min (23 steps) on 16 vCPUs, summing to 13 min.", "r²SCAN+rVV10 single point, 23 runs: from 17 s (40 atoms, 16 k-points) to 58 s (80 atoms, 3 k-points, spin-polarised) on 16 vCPUs, summing to 15 min.", "r²SCAN+rVV10 single point (40 atoms, 6 k-points): 46 s on 4 vCPUs (Intel Xeon).", "Together these used 8.7 vCPU-hours.", "Its runs, timed or not, include those on the perfect crystal."]}}